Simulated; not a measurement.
{"formula": "Sr3Si8P14", "space_group": "P2_1/c", "property": "electric field gradients and quadrupole couplings", "method": {"name": "r²SCAN", "program": "dft", "known_error": "In our tests on 74 crystals, 83 quadrupole couplings of various elements lay typically 10% from the measured ones, and within 25% four times in five, though small ones can be far off."}, "notes": ["The gradients are for atoms at rest. Vzz is the tensor's principal value of largest size. A coupling is the size of eQVzz/h, for the isotope's tabulated quadrupole moment Q (Stone, IAEA, INDC(NDS)-0833, 2021). A site's number counts its element's sites in the structure's order.", "The remaining notes are on the crystal's structure and ground state.", "The gap in r²SCAN is typically 20 to 30% too narrow, by our tests."], "caution": "Some of these results are doubtful; see the notes after them.", "values": {"sites": {"Sr1": {"Vzz_1e21_V_per_m2": -4.77, "asymmetry": 0.96, "Vzz_axis": "towards a neighbouring P", "isotope": "87Sr", "quadrupole_coupling_size_MHz": 35.2, "highest_NQR_line_MHz": 5.41}, "Sr2": {"Vzz_1e21_V_per_m2": -4.78, "asymmetry": 0.51, "Vzz_axis": "at 29° to its shortest bond (to P)", "isotope": "87Sr", "quadrupole_coupling_size_MHz": 35.3, "highest_NQR_line_MHz": 5.75}, "Si1": {"Vzz_1e21_V_per_m2": -0.58, "asymmetry": 0.26}, "Si2": {"Vzz_1e21_V_per_m2": -3.09, "asymmetry": 0.24}, "Si3": {"Vzz_1e21_V_per_m2": -1.12, "asymmetry": 0.49}, "Si4": {"Vzz_1e21_V_per_m2": 1.89, "asymmetry": 0.69}, "P1": {"Vzz_1e21_V_per_m2": 9.98, "asymmetry": 0.87}, "P2": {"Vzz_1e21_V_per_m2": -5.77, "asymmetry": 0.93}, "P3": {"Vzz_1e21_V_per_m2": -6.99, "asymmetry": 0.33}, "P4": {"Vzz_1e21_V_per_m2": -6.11, "asymmetry": 0.12}, "P5": {"Vzz_1e21_V_per_m2": -11.1, "asymmetry": 0.89}, "P6": {"Vzz_1e21_V_per_m2": -7.54, "asymmetry": 0.43}, "P7": {"Vzz_1e21_V_per_m2": -7.18, "asymmetry": 0.13}}}, "structure": {"cell": {"a": 12.402, "b": 13.74, "c": 6.352, "beta": 90.67}, "sites": [["Sr", "2a", 0, 0, 0], ["Sr", "4e", 0.3298, 0.157, 0.8222], ["Si", "4e", 0.0777, 0.1862, 0.4632], ["Si", "4e", 0.1144, 0.6861, 0.0368], ["Si", "4e", 0.3497, 0.6892, 0.3793], ["Si", "4e", 0.3492, 0.5485, 0.8837], ["P", "4e", 0.1386, 0.0528, 0.6272], ["P", "4e", 0.1412, 0.1843, 0.1359], ["P", "4e", 0.1675, 0.5489, 0.8717], ["P", "4e", 0.1698, 0.6758, 0.3782], ["P", "4e", 0.4104, 0.1007, 0.2972], ["P", "4e", 0.4176, 0.5573, 0.2196], ["P", "4e", 0.4206, 0.6799, 0.7116]], "relaxed_in": "r²SCAN", "starting_structure": "a guess, made by putting other elements into another crystal's structure, and relaxing or resizing it with learned potentials"}, "ground_state": {"method": "r²SCAN", "program": "dft", "energy_above_hull_meV_per_atom": 0, "magnetic_order": "none"}, "notes_on_the_results": {"notes": ["Where the asymmetry is near 1, Vzz's sign and axis say little."]}, "run_times": {"this_property": ["r²SCAN single point with electric field gradients (50 atoms, 40 k-points): 30 s on 16 vCPUs (Intel Xeon)."]}}